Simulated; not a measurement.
{"formula": "CoSeO3·H2O", "space_group": "P2_1/c", "property": "magnetic ground state among collinear orders", "method": {"name": "r²SCAN+U+rVV10 (U = 2.3 eV on Co)", "program": "dft", "known_error": "On oxides and halides with a U in our tests, it told rightly whether a magnet has a net moment or is an antiferromagnet in 158 of 184, missed measured ordered moments by 0.3 μB on average, and gave an order to 10 of 11 that really have none. Its competing phases and elements may have used any of our builds. Put on one zero, their energies agreed within 0.13 meV per atom in nine of ten, but about one magnetic run in fifty ended in another state."}, "notes": ["The moments are spins alone, and a site's is that within a sphere whose radius is about 0.4 of its atom's shortest bond.", "In our tests on oxides, the gap in r²SCAN with a U missed measured ones by 0.5 eV on average, and was about as often too wide as too narrow."], "caution": "Some of these results are doubtful; see the notes after them.", "values": {"magnetic_order": "antiferromagnetic", "kind_of_order_is_decided_in_this_method": true, "net_moment_μB_per_formula_unit": 0.0, "site_moments_μB": {"Co": [2.6, -2.6]}, "list_of_orders": [{"order": "the ground state's order (spins opposed in all of the Co–Co pairs at 3.71 Å, all at 3.75 Å and all at 6.32 Å)", "energy_meV_per_magnetic_atom": -8.3}, {"order": "spins opposed in all of the Co–Co pairs at 3.71 Å, all at 3.75 Å and none at 6.32 Å", "energy_meV_per_magnetic_atom": -8.2}, {"order": "spins opposed in all of the Co–Co pairs at 3.71 Å, none at 3.75 Å and none at 6.32 Å", "energy_meV_per_magnetic_atom": -6.7}, {"order": "spins opposed in none of the Co–Co pairs at 3.71 Å, all at 3.75 Å and none at 6.32 Å", "energy_meV_per_magnetic_atom": -6.6}, {"order": "parallel spins", "energy_meV_per_magnetic_atom": 0}]}, "structure": {"cell": {"a": 5.657, "b": 4.761, "c": 13.16, "beta": 103.16}, "sites": [["Co", "4e", 0.2383, 0.1829, 0.2315], ["H", "4e", 0.0255, 0.7093, 0.612], ["H", "4e", 0.3015, 0.7348, 0.1279], ["Se", "4e", 0.3317, 0.7316, 0.9016], ["O", "4e", 0.0676, 0.5859, 0.827], ["O", "4e", 0.1789, 0.6163, 0.6118], ["O", "4e", 0.309, 0.0708, 0.8696], ["O", "4e", 0.4836, 0.0865, 0.6747]], "relaxed_in": "r²SCAN+U+rVV10 (U = 2.3 eV on Co)", "starting_structure": "a calculated one from the Materials Project"}, "ground_state": {"method": "r²SCAN+U+rVV10", "program": "dft", "energy_above_hull_meV_per_atom": 8}, "notes_on_the_results": {"notes": ["By their coarse meshes of k-points, the list's energies can be several meV off.", "Spins are opposed in all of the Co–Co pairs at 3.71 Å and in all at 3.74 Å. The spins form alternating (100) layers, 2.6 to 2.9 Å apart.", "This is the lowest state found from 15 collinear starts. The list's distances and energies, per Co, are from rougher runs with fewer k-points, on the structure relaxed from parallel spins. With the two compared states relaxed and with the full k-points, this state lies 8.5 meV per Co below parallel spins. The list leaves out further states, from −6.5 up.", "The electrons with a U may settle in several states, and this is the lowest that a search found in this cell."]}}